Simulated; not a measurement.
{"formula": "AgSn4(PO4)6", "space_group": "P-1", "property": "relaxed structure and formation energy", "method": {"name": "r²SCAN", "program": "dft", "known_error": "On oxides and halides in our tests, it missed measured formation enthalpies by 0.07 eV per atom and volumes by 1% on average. Its competing phases and elements may have used any of our builds. Put on one zero, their energies agreed within 0.13 meV per atom in nine of ten, but about one magnetic run in fifty ended in another state."}, "notes": ["A learned potential took the relaxation's first steps, and DFT finished it. No distortion of lower symmetry was looked for, except any that an order of spins or orbitals brings, so the crystal may be unstable against one.", "The values with spin–orbit coupling rest on a further run, with no atom moved and the spins started along c. All the others leave it out.", "The hull is built from a list of measured and predicted phases of these elements, in the same method. Most of those were relaxed by a learned potential and then loosely by DFT, which in a few left the potential's cell as it was.", "In our tests the cohesive energies of 22 transition metals missed by 0.4 eV per atom on average, and a compound carries its elements' errors in proportion.", "A label such as Sn1 counts that element's sites, in the structure's order.", "The formation energy is relative to fcc Ag, grey Sn, black P (measured enthalpies usually start from red P or else from white P, which lies higher) and O₂ molecules.", "r²SCAN can choose the wrong magnetic order, or give one to a crystal that really has none."], "caution": "Some of these results are doubtful; see the notes after them.", "values": {"formation_energy_eV_per_atom": -2.089, "energy_above_hull_meV_per_atom": 16, "cohesive_energy_eV_per_atom": 5.07, "band_gap_eV": 0.26, "gap_is_direct": false, "least_direct_gap_eV": 0.31, "density_g_per_cm3": 4.14, "volume_Å3_per_atom": 13.22, "magnetic_order": "ferromagnetic", "kind_of_order_is_decided_in_this_method": false, "net_moment_μB_per_formula_unit": 1.0, "formation_energy_with_spin_orbit_eV_per_atom": -2.086, "band_gap_with_spin_orbit_eV": 0.27, "dimensions_of_bonding": 3, "is_polar": false, "nearest_neighbours_Å": {"P–O": 1.52, "Sn–O": 2.0, "Ag–O": 2.27}, "neighbours": {"Ag": "6 O (2 at 2.27, 2 at 2.45 and 2 at 2.61 Å)", "Sn1 and Sn2": "6 O at 2.00 to 2.11 Å [SnO₆ octahedron, angles 78 to 99°]", "P1, P2 and P3": "4 O at 1.52 to 1.58 Å", "O1 and O9": "1 P at 1.56 to 1.58 Å, 1 Sn at 2.08 to 2.11 Å and 1 Ag at 2.27 to 2.45 Å", "O2, O4, O5, O6, O7, O8, O10, O11 and O12": "1 P at 1.52 to 1.53 Å and 1 Sn at 2.00 to 2.04 Å (P–O–Sn 134 to 157°)", "O3": "1 P at 1.54 Å, 1 Sn at 2.03 Å (P–O–Sn 137°) and 1 Ag at 2.61 Å"}, "shortest_distances_of_other_pairs_Å": {"Ag–Sn": 3.29}, "lowest_mixture_of_other_formulas": [{"formula": "AgSn2(PO4)3", "space_group": "R-3", "share_of_atoms": 0.514, "formation_energy_eV_per_atom": -2.072, "structure_is_by_analogy": true}, {"formula": "SnP2O7", "space_group": "P-1", "share_of_atoms": 0.429, "formation_energy_eV_per_atom": -2.238, "structure_is_from": "the Materials Project"}, {"formula": "SnO2", "space_group": "P4_2/mnm", "share_of_atoms": 0.043, "formation_energy_eV_per_atom": -1.869, "structure_is_from": "the Materials Project"}, {"formula": "O2", "space_group": "C2/m", "share_of_atoms": 0.014, "formation_energy_eV_per_atom": -0.028, "structure_is_from": "the Materials Project"}], "energy_above_that_mixture_meV_per_atom": 16}, "structure": {"cell": {"a": 8.413, "b": 8.475, "c": 8.829, "alpha": 89.48, "beta": 62.16, "gamma": 60.27}, "sites": [["Ag", "1a", 0, 0, 0], ["Sn", "2i", 0.291, 0.3584, 0.0609], ["Sn", "2i", 0.2961, 0.8535, 0.5603], ["P", "2i", 0.2135, 0.7537, 0.2342], ["P", "2i", 0.2165, 0.5375, 0.7507], ["P", "2i", 0.4981, 0.0374, 0.2497], ["O", "2i", 0.0006, 0.0987, 0.76], ["O", "2i", 0.0303, 0.5154, 0.8052], ["O", "2i", 0.1507, 0.7374, 0.7276], ["O", "2i", 0.1931, 0.8246, 0.4038], ["O", "2i", 0.2404, 0.5625, 0.2298], ["O", "2i", 0.2731, 0.524, 0.8941], ["O", "2i", 0.3322, 0.1769, 0.2081], ["O", "2i", 0.3396, 0.159, 0.886], ["O", "2i", 0.364, 0.8898, 0.7504], ["O", "2i", 0.369, 0.0289, 0.4385], ["O", "2i", 0.3864, 0.7551, 0.0663], ["O", "2i", 0.4101, 0.3872, 0.5724]], "relaxed_in": "r²SCAN", "before_relaxation": {"source": "a guess, made by putting other elements into another crystal's structure, and relaxing or resizing it with learned potentials", "space_group": "R-3", "cell": {"a": 8.42, "c": 22.955}, "sites": [["Ag", "3a", 0, 0, 0], ["Sn", "6c", 0, 0, 0.1461], ["Sn", "6c", 0, 0, 0.351], ["P", "18f", 0.0022, 0.2902, 0.749], ["O", "18f", 0.0053, 0.7997, 0.1926], ["O", "18f", 0.0319, 0.1996, 0.0877], ["O", "18f", 0.0829, 0.2249, 0.4016], ["O", "18f", 0.0829, 0.2261, 0.7005]]}}, "notes_on_the_results": {"notes": ["Another state ties with parallel spins, which are shown by convention.", "The crystal's relaxation began in space group R-3 with 35 atoms in the primitive cell, and didn't keep that symmetry.", "Through its 6 O, Ag shares faces with 2 Sn, and corners with 6 P. Through its 6 O, Sn1 shares corners with 6 P. Through its 6 O, Sn2 shares a face with 1 Ag, and corners with 6 P. Through its 4 O, each P shares corners with 1 Ag and 4 Sn.", "No other structure of this formula was found to lie lower.", "The magnetic order is undecided, since the lowest states are too close to rank with confidence. The spins lie 8.4 Å or more apart and hardly couple, so they would be paramagnetic at all but the lowest temperatures.", "The starting structure's symmetry leaves electrons in a partly filled degenerate level, so strains that split it were tried too, and led to this state.", "The band gap is indirect, from the zone-boundary point k = (0.5, 0, 0.5) to the zone-boundary point k = (0.5, 0, 0). Both edges of the gap belong to the minority spin. The least direct gap within one spin lies at the zone-boundary point k = (0.5, 0, 0.5). Here k is in the reciprocal axes of the conventional cell.", "Spin–orbit coupling changes the gap by at most a third, and on average narrows the direct gaps by under a third of the least one, so the bands are taken not to be inverted by it.", "Without a U, the gap in r²SCAN of a compound with moments on an open d shell can be several times too narrow."]}, "run_times": {"relaxation_and_ground_state": ["The learned potential PET-MAD, first guess at the structure, which DFT may not use (35 atoms): 17 s on 4 vCPUs (AMD EPYC).", "r²SCAN single point, 21 runs: from 7 s (35 atoms, 50 k-points, light settings) to 1.7 min (70 atoms, 54 k-points, spin-polarised) on 16 vCPUs (AMD EPYC), summing to 10 min.", "r²SCAN relaxation, 2 runs (35 atoms, spin-polarised): 32 s (98 k-points, 6 steps) and 4.2 min (100 k-points, 17 steps) on 16 vCPUs (AMD EPYC).", "r²SCAN single point with band energies, 4 runs (35 atoms, spin-polarised): from 27 s (3×3×3 k-mesh, bands at 18 k-points) to 83 s (100 k-points, bands at 199 k-points) on 16 vCPUs (AMD EPYC), summing to 3.6 min.", "r²SCAN+SOC single point with band energies, 2 runs (35 atoms, 3×3×3 k-mesh): 6.0 min (bands at 18 k-points) and 43 min (with a search for the band edges over many further k-points) on 16 vCPUs (AMD EPYC).", "Together these used 18 vCPU-hours."]}}